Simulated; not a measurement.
{"step": "Ta(N(CH3)2)5(NH2)* → Ta(HN(CH3)2)(N(CH3)2)4(NH)*", "face": "ε-TaN(10-11)", "about": "Part of a network of reactions for the thermal atomic layer deposition of TaN on itself. The slab was cut from the crystal at rev-vdW-DF2's lattice (a = 5.210, c = 2.913 Å), and is 9.2 Å thick, with its lowest 58% of atoms held and N outermost. In rev-vdW-DF2 it had the lowest surface energy of 12 endings with the film's own formula, of 4 low-index faces that aren't polar, each in its smallest cell. In rev-vdW-DF2's tests of this slab with Cl, CO and an adatom, a finer k-mesh than the energies' moved an energy of adsorption by up to 0.02 eV (0.7%), a wider cell (where the site was the same) by 0.006 eV (0.3%), and more held layers by 0.03 eV (1.1%), where the percentages are of those energies' mean size. Vibrations are taken on a rigid slab, so by the reduced mass the stretch of a bond to one of its N, other than H's, can be a quarter or more too low. The film is taken to be this form of the crystal, though it may grow in another, or be amorphous.", "method": "Plane-wave PAW DFT in our DFT code. rev-vdW-DF2 made the structures and vibrations, from starts that learned potentials proposed, and r²SCAN+rVV10, optB88-vdW and RPBE are single points on those structures. optB88-vdW is close kin to rev-vdW-DF2, so their agreement shows little, and RPBE has no dispersion, so it binds large fragments too weakly. A star marks what is adsorbed. Each fragment is alone in its cell on a clean face, where a film that grows is crowded and rough. Energies are electronic, with no zero-point energy unless they say so. The slab is Ta84N84, with its lowest 98 atoms held, in a cell of 1.96 nm² by 27.5 Å, with a dipole correction. Its k-mesh is 2×2 shifted for structures and 2×2 shifted for energies, which are extrapolated from a Gaussian smearing of 0.2 eV. Each energy had a search for lower electronic states. rev-vdW-DF2's also tested for a magnet, and the other methods have spin only where it found one. Wavenumbers are with the slab held still, so by the reduced mass the stretch of a bond to one of its atoms is too low, by up to about half where that atom is much the lighter. Reactants and products are each at their lowest found, and apart, from runs that aren't among those timed here. Atoms count as bonded within 1.22 times the sum of their covalent radii plus 0.1 Å, and hollows of different stacking aren't told apart.", "search": "The learned potential PET-MAD began 36 scans and 80 guesses with the bonds half made, and refined the lowest. Another learned potential climbed from 32 copies of the lowest tops. DFT tried 2 of the lowest paths, and a lower one may exist. Moves between sites and conformers are taken to be faster than the step. One calculator jumped between all these structures, which is the likely cause of any warning on its trajectory's energy.", "known_errors": ["Against 15 barriers of small molecules on Ru, Rh, Ir and NiAl, derived from measurements (three are those of functionals that match molecular beams, one of them RPBE), the mean absolute error was 0.41 eV (46% of the mean size) in rev-vdW-DF2, 0.50 (55%) in r²SCAN+rVV10, 0.35 (39%) in optB88-vdW and 0.16 (18%) in RPBE. On average rev-vdW-DF2 put the 7 from the gas 0.56 eV (77%) too low, the 5 splittings on the surface 0.29 eV (31%) too low and the 3 recombinations 0.28 eV (22%) too high. In rev-vdW-DF2, 29 differences between them of over 0.2 eV (0.87 on average) were 58% off, and 86% had the right sign. So rev-vdW-DF2 missed our pass mark (0.2 eV and 25%, with differences under 50% off and 85% right in sign). RPBE met it. Trends between faces are barely tested. No measured case had a halogen, a precursor or a large ligand, or was on Mo or a silicide.", "In all 26 whole reactions that were checked against tabulated enthalpies (of metal halides, carbonyls and RuO₄), all four methods put the way from the gaseous precursor to the film too far uphill, by a mean 1.6 to 1.9 eV a molecule (47% to 57% of the mean size). Their spread doesn't show this error, and how it's shared among the steps is unknown.", "A random 162 steps were searched again on PET-MAD alone, about three times as hard and from another seed. In rev-vdW-DF2 its top was over 0.1 eV lower (about 14% of a typical barrier) in 24, and that much higher in 11. Only 10 of the lower ones were converged saddles that lead to the products, and those were at most 0.5 eV lower.", "As a test of the program alone, VASP made r²SCAN+rVV10 single points on the same structures for 1099 steps of smaller fragments without spin. Its barriers differed from our DFT code's by a mean 0.004 eV (0.6% of their mean size), and by at most 0.03."], "outcome": "On the lowest proposed path DFT couldn't converge this step's saddle, so the barrier is only an estimate, which may be too high or too low. The top is no stationary point: DFT relaxed it with its reacting coordinates held where PET-MAD's path was highest, and with springs on any other bond within the adsorbate that was about to part. Its distances from the slab were held too, as a first relaxation slid away from that point or was otherwise unsound. ", "reaction_energy_eV": {"rev-vdW-DF2": -0.1, "r²SCAN+rVV10": -0.04, "optB88-vdW": -0.2, "RPBE": -0.64, "range": "0.60 eV, 245% of their mean size (0.16 eV without RPBE)", "signs": "agree"}, "in_rev-vdW-DF2": {"apart": {"Ta(N(CH3)2)5(NH2)*": "Ta to 1 N and 1 Ta; N to 1 Ta (×2); H to 1 Ta; N to 2 Ta", "Ta(HN(CH3)2)(N(CH3)2)4(NH)*": "Ta to 1 Ta; C to 1 Ta; N to 1 Ta; N to 2 Ta"}, "at_the_top": {"bonds_to_the_slab_Å": {"Ta1–N(s)": [2.67], "Ta1–Ta(s)": [3.21], "H3–Ta(s)": [2.23], "N6–Ta(s)": [2.44], "N42–Ta(s)": [2.24], "N47–Ta(s)": [2.15, 2.31]}, "own_bonds_Å": {"Ta1–N6": 2.64, "C2–N6": 1.47, "N6–C7": 1.47, "Ta1–N15": 2.05, "C11–N15": 1.47, "N15–C16": 1.46, "Ta1–N24": 2.02, "C20–N24": 1.46, "N24–C25": 1.45, "Ta1–N33": 2.06, "C29–N33": 1.46, "N33–C34": 1.46, "Ta1–N42": 2.16, "C38–N42": 1.47, "N42–C43": 1.48, "Ta1–N47": 2.33, "Ta1–H49": 2.06}, "bader_charge_e": -0.58, "bader_charges_e": {"Ta1": 2.45, "C2": 0.26, "N6": -1.14, "C7": 0.31, "C11": 0.3, "N15": -1.11, "C16": 0.34, "C20": 0.33, "N24": -1.12, "C25": 0.32, "C29": 0.33, "N33": -1.07, "C34": 0.34, "C38": 0.28, "N42": -1.16, "C43": 0.28, "N47": -1.41}, "work_function_eV": {"clean": 4.27, "with_it": 3.11}, "d_band_centre_of_the_bonded_atoms_when_clean_eV": 0.9, "largest_move_of_a_slab_atom_Å": 0.2, "wavenumbers_cm-1": "199i 28 54 60 78 90 92 116 125 131 146 157 163 182 191 203 210 223 238 240 253 256 259 268 275 284 296 301 306 315 321 329 350 354 360 362 373 380 399 408 415 416 429 461 498 508 524 531 541 554 557 755 811 836 907 926 935 952 976 1007 1013 1017 1019 1024 1028 1036 1061 1063 1066 1073 1088 1093 1107 1109 1112 1116 1120 1122 1131 1170 1196 1204 1208 1214 1337 1364 1374 1378 1381 1386 1391 1399 1401 1406 1407 1409 1415 1417 1418 1422 1425 1427 1434 1435 1437 1443 1447 1450 1453 1457 1464 1469 1471 1476 1506 2164 2712 2825 2835 2847 2860 2869 2872 2886 2889 2893 2900 2901 2906 2916 2928 2929 2951 2954 2960 2982 2999 3021 3021 3028 3043 3045 3047 3057 3060 3065 3312"}}, "notes": ["Past the top further bonds part, to give Ta(N(CH3)2)4(NH)* + HN(CH3)2*, so the path doesn't end at the equation's products, and any backward rate follows only from detailed balance."], "run_times": ["a search for a fragment's poses with the learned potential PET-MAD (217 atoms): 3,334 s on 16 vCPUs (AMD EPYC).", "a search for a step's saddles with the learned potential PET-MAD (217 atoms): 8,903 s on 16 vCPUs (AMD EPYC).", "rev-vdW-DF2 search for a saddle and its ends in our DFT code, with the learned potential PET-MAD choosing the steps (217 atoms): 34,167 s on 16 vCPUs (Intel Xeon).", "rev-vdW-DF2 relaxation of a slab in our DFT code (168 atoms): 202 s on 16 vCPUs (Intel Xeon).", "a run of our DFT code that needed more memory, 2 runs (168 to 217 atoms): 312 to 384 s each on 16 vCPUs (AMD EPYC).", "rev-vdW-DF2 single point on a slab in our DFT code, with a search for lower electronic states, 2 runs (168 to 217 atoms): 624 to 890 s each on 32 vCPUs (AMD EPYC).", "r²SCAN+rVV10 single point on a slab in our DFT code, with a search for lower electronic states, 2 runs (168 to 217 atoms): 932 to 1,000 s each on 16 vCPUs (Intel Xeon).", "optB88-vdW single point on a slab in our DFT code, with a search for lower electronic states, 2 runs (168 to 217 atoms): 283 to 496 s each on 16 vCPUs (Intel Xeon).", "RPBE single point on a slab in our DFT code, with a search for lower electronic states, 2 runs (168 to 217 atoms): 316 to 431 s each on 16 vCPUs (Intel Xeon).", "rev-vdW-DF2 single point on a slab in our DFT code, with a search for lower electronic states (168 atoms): 192 s on 16 vCPUs (AMD EPYC).", "searches for saddles and their ends with a learned potential, and not DFT (217 atoms): 53 s on one shared H100.", "rev-vdW-DF2 relaxation of a held top in our DFT code, with the learned potential PET-MAD choosing the steps (217 atoms): 363 s on 16 vCPUs (AMD EPYC).", "rev-vdW-DF2 force constants of an adsorbate by finite differences in our DFT code, 9 runs (217 atoms): 3,569 to 12,001 s each on 16 vCPUs (AMD EPYC, Intel Xeon)."]}